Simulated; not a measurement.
{"formula": "Ca2Pd2Pt4P", "space_group": "I4/mmm", "property": "plasma frequency and Fermi velocity", "method": {"name": "r²SCAN", "program": "The DFT code and BoltzTraP2 26.3.1", "known_error": "In our tests on 28 metals, its plasma frequencies missed the measured ones by 13% in the median and were mostly too high, most of all in the magnets Fe and FeSn, at 1.7 and 2.6 times the measured."}, "notes": ["BoltzTraP2 interpolated the bands from 330 irreducible k-points. The sums over the Fermi surface are at 300 K, without spin–orbit coupling. The plasma frequency is Drude's, unscreened. All electrons are taken to have one mean free path λ, which isn't calculated. Correlations that make electrons heavier are left out."], "structure": {"cell": {"a": 5.994, "c": 8.697}, "sites": [["Ca", "4d", 0, 0.5, 0.25], ["Pd", "4e", 0, 0, 0.2659], ["Pt", "8h", 0.2673, 0.2673, 0], ["P", "2a", 0, 0, 0]], "relaxed_in": "r²SCAN", "starting_structure": "a calculated one from the Alexandria database"}, "values": {"plasma_frequency_eV": 3.1, "rms_fermi_velocity_1e5_m_per_s": 3.53, "resistivity_times_mean_free_path_1e-16_ohm_m2": 21.1, "lowest_plasma_frequency_eV": 2.98, "highest_plasma_frequency_eV": 3.16, "resistivity_times_mean_free_path_along_best_axis_1e-16_ohm_m2": 20.0, "resistivity_times_mean_free_path_along_worst_axis_1e-16_ohm_m2": 23.8}, "ground_state": {"method": "r²SCAN", "program": "dft", "energy_above_hull_meV_per_atom": 40, "magnetic_order": "none"}, "notes_on_the_results": {"notes": ["The plasma frequency is 3.16 eV in the ab plane and 2.98 along c, with a root mean square of 3.10. On their own k-mesh, these sums have 0.51 states per eV and atom at the Fermi level.", "The resistivity times λ is 20.0 × 10⁻¹⁶ Ω m² in the ab plane and 23.8 along c, with a harmonic mean of 21.1."]}, "run_times": {"this_property": ["r²SCAN single point with band energies, 2 runs (9 atoms, 7×7×7 k-mesh): 21 s (bands at 59 k-points) and 27 s (bands at 126 k-points) on 4 vCPUs (AMD EPYC).", "r²SCAN single point with band energies, 3 runs (9 atoms, 7×7×7 k-mesh): from 11 s (bands at 330 k-points) to 27 s (bands at 320 k-points) on 16 vCPUs (AMD EPYC), summing to 54 s.", "BoltzTraP2, band interpolation and Boltzmann transport, 3 runs (9 atoms, 3 bands): from 5 s (59 irreducible k-points) to 6 s (330 irreducible k-points) on 4 vCPUs (AMD EPYC), summing to 16 s.", "Together these used 19 vCPU-minutes."]}}